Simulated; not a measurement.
{"formula": "CaZrAu2Ga2", "space_group": "P-6m2", "property": "Bader charges", "method": {"name": "r²SCAN, with Bader's analysis of the density", "program": "our DFT code", "known_error": "In our tests on over 100 crystals, our DFT code's and VASP's mean charges of an element differed by 0.01 e in the median, and by about 0.3 e at most, in perchlorates, where our DFT code's match a calculation with all the electrons."}, "notes": ["A Bader charge is not an oxidation state: in a salt it's usually smaller, and in an alloy it also counts how the atoms share the space.", "Our own script averages the atoms' charges, and gives any maximum of the density on a bond between two like atoms of a non-metal or metalloid to those atoms.", "Electrons between the atoms, as in an electride, count as an atom's unless the density has a maximum there.", "The values leave out spin–orbit coupling."], "values": {"mean_charges_e": {"Ca": 1.46, "Zr": 1.62, "Au": -1.35, "Ga": -0.19}, "mean_basin_volumes_Å3": {"Ca": 14.2, "Zr": 14.5, "Au": 27.5, "Ga": 18.9}}, "structure": {"cell": {"a": 4.448, "c": 7.091}, "sites": [["Ca", "1a", 0, 0, 0], ["Zr", "1b", 0, 0, 0.5], ["Au", "2h", "1/3", "2/3", 0.2788], ["Ga", "2i", "2/3", "1/3", 0.3026]], "relaxed_in": "r²SCAN", "starting_structure": "a calculated one, made by putting other elements into a structure from the Materials Project or the Crystallography Open Database and relaxing it with the learned potential PET-OMat"}, "ground_state": {"method": "r²SCAN", "program": "our DFT code", "energy_above_hull_meV_per_atom": 0, "magnetic_order": "none"}, "run_times": {"this_property": ["Our DFT code, r²SCAN single point with Bader charges (6 atoms, 847 k-points): 17 s on 4 vCPUs (AMD EPYC)."]}}